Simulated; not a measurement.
{"defect": "La in place of Hf", "place": "0.9 Å into the monoclinic HfO₂ from interface 2, monoclinic HfO₂(001) over amorphous SiO₂", "stack": "monoclinic HfO₂(001) on amorphous SiO₂", "series": ["an impurity on one Hf site of monoclinic HfO₂ (at atom Hf4) in a stack of monoclinic HfO₂(001) on amorphous SiO₂, by its element"], "model": "The clean cell has 267 atoms and is 11.5 × 11.6 Å in the plane. It repeats 13 Å of monoclinic HfO₂ and 14 Å of amorphous SiO₂, with no vacuum. The periodic stack has 13 Å of monoclinic HfO₂(001), at its own lattice, and 14 Å of amorphous SiO₂, with two abrupt interfaces and no hydrogen. The glass was melted and quenched between the crystal's faces, with springs to keep the crystal whole, on the learned potential NEP89, and then annealed on the learned potential PET-MAD, while a restraint kept the layers from polarising along the normal. This one was chosen from 8 that r²SCAN relaxed, by their energies, gaps, built-in fields and odd coordinations. r²SCAN aged it by keeping whichever of 377 local disturbances lowered it, and relaxed its atoms and its period. It is one model of many possible local structures.", "method": "Plane-wave PAW DFT in our DFT code, with waves that fade out about a cutoff of 510 eV and end at 561, the one k-point (¼, ¼, ¼) and 0.01 eV of Gaussian smearing. The meta-GGA r²SCAN and the screened hybrid HSE06 each relaxed all the atoms, at a fixed lattice. The learned potential PET-MAD, which knows no charge, relaxed 44 starts near this site and proposed 13 forms. Rough neutral single points, and then the relaxed states' orbitals, suggested which charges could be stable with the Fermi level between about -0.6 and 6.9 eV on HSE06's scale below. No charge past ±4 was tried, nor past ±2 in a cell that differs from the clean one only by an O atom or an added H. r²SCAN relaxed the likeliest forms, and some that were built by rule, with the charge +4, +3, +2, +1, 0 or −1. In each charge that it held, it also relaxed any new form among the lowest two that another learned potential found from those forms and 32 or more distortions. That search had two rounds, whose starts and forms are counted together, repeats included. The second had more and other distortions, and handed up to twice as many forms to r²SCAN. HSE06 relaxed the lowest of them and further starts, with the charge +1, 0 or −1. Each charge's lowest state was then solved again, in every functional, with a free spin and a search for lower electronic states. A charge counts only if it stays at the defect. Its periodic images are removed by this study's own solution of Komsa and Pasquarello's model, with a Gaussian charge and a fitted dipole between layers of calculated permittivity, lined up at the far atoms. As a check, HSE06 relaxed each state again in a cell of twice the area, without that search. A layer's band edges are calculated apart, in the same functional on a k-mesh, and lined up by the potential at its inner atoms. They are the bulk material's, and lack a thin layer's confinement, though a monolayer's are those of the lone sheet. A crystal's have r²SCAN's shift from spin–orbit coupling, which nothing else has, and a glass's lie in the tails of its bands. No energy has vibrations or temperature.", "known_errors": "Against 10 measured levels of dangling bonds at Si and SiC under SiO₂, HSE06 was 0.58 eV off on average (28% of the gap). That failed our check, as it did no better between like cases than predicting no change. On Si its +1/0 levels were on average 0.31 eV too low (28%), and its 0/−1 levels 0.13 eV too high (12%). On SiC those of a C adatom over a second-layer C, which may not be the measured centre, were 2.01 eV too high (62%). Against 46 measured levels of main-group defects in bulk crystals, placed in the middle of such stacks' channels, HSE06 gave a value for 43, and was 0.13 eV off on average (7% of the gap). That missed our marks, but beat predicting no change between like cases. Against 24 measured levels of transition metals placed likewise, HSE06 was 0.18 eV off on average (13% of the gap). That passed our check. Against 9 measured levels in insulators, which are less surely assigned, HSE06 gave a value for 7, and was 0.54 eV off on average (8% of the insulator's calculated gap), mostly too low. That missed our marks, but beat predicting no change between like cases. Against 36 measured valence offsets at insulators, HSE06 was 0.73 eV off on average (36% of their size), mostly too low. That missed our marks, but beat predicting no change between like cases. HSE06's isotropic hyperfine couplings were a median of 22% from 9 measured ones. That missed our marks, but beat predicting no change between like cases. This stack's HSE06 barrier for holes from monoclinic HfO₂ into amorphous SiO₂, as a mean over its interfaces, is 0.44 eV (43%) under the median of 2 laboratories' measurements. A 4×4 k-mesh moved r²SCAN's formation energies of seven defects by up to 0.03 eV (about 1%) in a stack on Si that is 12 Å wide, and a Si vacancy's by 0.18 eV (about 5%) in one of 11 Å. The search for forms had one round unless the method says two, and it can miss a lower one, above all in a glass. After one round, a harder search put some charge over 0.1 eV lower in r²SCAN in 18 of 70 random defects, by 0.55 eV on average (19% of those formation energies) and up to 1.3. After two, a third round did so in 8 of 50 others, by 0.47 eV on average (23% of those formation energies) and up to 1.0. A state with fewer than two unpaired electrons had our DFT code's light search for lower electronic states, and its standard one lowered none of 180 such states. In 139 defects, VASP's r²SCAN levels on the same structures differed by 0.02 eV on average (0.8% of the first layer's HSE06 gap).", "notes": ["In HSE06's charge +1 the stack's own anions have bonded to each other (O143–O234), which takes two holes. A level that makes such a bond may be the stack's own, and the search reaches it beside only some defects."], "conventions": "Edges, levels and orbitals count from each functional's own valence edge of monoclinic HfO₂, where that layer comes nearest to the defect. A formation energy has the Fermi level there, and exchanges atoms with double hcp La and hcp Hf. A solid element has its r²SCAN structure, a dense k-mesh, and no spin unless it's Cr, Mn, Fe, Co or Ni. A hybrid's energy for a metal is a doubtful zero, as the program often warned there of an unstable state, and its search lowered Co and Ni by 0.1 to 0.3 eV an atom. Atoms keep their numbers in the clean stack. The near atoms' places count from the defect's centre, with z across the layers. Each is at its periodic image nearest that, so a bond may cross the cell's edge. An IAO charge is an atom's charge in our DFT code's intrinsic atomic orbitals. A distortion includes any shift of whole layers against each other, which so small a cell can exaggerate.", "the_site_in_the_clean_stack_in_HSE06": {"atoms": [{"atom": "Hf4", "bonds_angstrom": ["O 1.932", "O 1.947", "O 2.048", "O 2.155", "O 2.272", "O 2.478", "O 2.699"], "iao_charge": 1.6}]}, "band_edges_eV": {"HSE06": {"monoclinic HfO₂": {"valence": 0.0, "conduction": 5.68}, "amorphous SiO₂": {"valence": -0.61, "conduction": 6.86}}, "HISS": {"monoclinic HfO₂": {"valence": 0.0, "conduction": 6.51}, "amorphous SiO₂": {"valence": -0.67, "conduction": 7.87}}, "TASK": {"monoclinic HfO₂": {"valence": 0.0, "conduction": 5.51}, "amorphous SiO₂": {"valence": -0.54, "conduction": 7.96}}, "r²SCAN": {"monoclinic HfO₂": {"valence": 0.0, "conduction": 4.58}, "amorphous SiO₂": {"valence": -0.5, "conduction": 5.86}}, "G₀W₀ from HSE06, in the bulk crystal, on HSE06's scale, with no like correction to the defect's levels": {"known_error": "G₀W₀'s edges aren't shown to be better than the hybrids'. It has no vertex terms or vibrations, its gap of Si is 1.41 eV, or 26% over the 1.12 measured at room temperature, and a start from r²SCAN made seven crystals' gaps 6 to 15% narrower.", "monoclinic HfO₂": {"valence": -0.84, "conduction": 5.76}}}, "lowest held charges as the Fermi level rises through the gap of monoclinic HfO₂": {"HSE06": ["+1", "−1"], "HISS": ["+1", "0", "−1"], "TASK": ["+1", "0", "−1"], "r²SCAN": ["+1", "0", "−1"]}, "charge_transition_levels": [{"charges": "+1/0", "eV": {"HSE06": 1.51, "HISS": 2.01, "TASK": 0.61, "r²SCAN": 0.56}, "against monoclinic HfO₂": {"in the gap": ["HSE06", "HISS", "TASK", "r²SCAN"]}, "in_HSE06": {"both_charges_can_be_the_lowest": false, "mass_weighted_distortion_angstrom_root_u": 7.9, "that without the shift of the whole monoclinic HfO₂ against the rest": 7.2, "note": "The two charges differ in their bonds, so the distortion and any relaxation energy include that rebonding, which may have a barrier.", "from the edges of monoclinic HfO₂, eV": {"over_valence": 1.51, "under_conduction": 4.17}, "from the edges of amorphous SiO₂, eV": {"over_valence": 2.12, "under_conduction": 5.35}, "eV in a cell of twice the area": 1.43}}, {"charges": "+1/−1", "eV": {"HSE06": 1.49, "HISS": 2.03, "TASK": 0.68, "r²SCAN": 0.69}, "against monoclinic HfO₂": {"in the gap": ["HSE06", "HISS", "TASK", "r²SCAN"]}, "in_HSE06": {"both_charges_can_be_the_lowest": true, "mass_weighted_distortion_angstrom_root_u": 10.7, "that without the shift of the whole monoclinic HfO₂ against the rest": 9.7, "note": "The two charges differ in their bonds, so the distortion and any relaxation energy include that rebonding, which may have a barrier.", "from the edges of monoclinic HfO₂, eV": {"over_valence": 1.49, "under_conduction": 4.19}, "from the edges of amorphous SiO₂, eV": {"over_valence": 2.1, "under_conduction": 5.37}, "eV in a cell of twice the area": 1.44}}, {"charges": "0/−1", "eV": {"HSE06": 1.46, "HISS": 2.04, "TASK": 0.75, "r²SCAN": 0.81}, "against monoclinic HfO₂": {"in the gap": ["HSE06", "HISS", "TASK", "r²SCAN"]}, "in_HSE06": {"both_charges_can_be_the_lowest": false, "mass_weighted_distortion_angstrom_root_u": 4.0, "from the edges of monoclinic HfO₂, eV": {"over_valence": 1.46, "under_conduction": 4.22}, "from the edges of amorphous SiO₂, eV": {"over_valence": 2.07, "under_conduction": 5.4}, "at the fixed atoms of charge 0": {"vertical_level_eV": 3.19, "relaxation_energy_eV": 1.73}, "at the fixed atoms of charge −1": {"vertical_level_eV": 0.18, "relaxation_energy_eV": 1.28}, "eV in a cell of twice the area": 1.45}}], "U = E(q+1) + E(q−1) − 2E(q), in eV, by q": {"0": {"HSE06": -0.05, "HISS": 0.03, "TASK": 0.15, "r²SCAN": 0.24}}, "charge_states": [{"charge": "+1", "formation_energy_eV": {"HSE06": 1.19, "HISS": 0.83, "r²SCAN": 1.99}, "in_HSE06": {"net_spin_moment_mu_B": 0, "atoms": [{"atom": "La268", "bonds_angstrom": {"O203": 2.172, "O126": 2.29, "O209": 2.395, "O131": 2.491, "O120": 2.515, "O137": 2.791, "O99": 3.148}, "iao_charge": 1.18}, {"atom": "Hf3", "bonds_angstrom": {"O204": 1.952, "O125": 1.996, "O207": 2.007, "O243": 2.167, "O113": 2.363, "O107": 2.44}, "iao_charge": 1.63, "iao_charge_in_the_clean_stack": 1.65}, {"atom": "O234", "bonds_angstrom": {"O143": 1.452, "Si164": 1.709, "Hf8": 2.232}, "bond_angles_degrees": [69.8, 105.3, 126.3], "iao_charge": -0.46, "iao_charge_in_the_clean_stack": -0.87}], "new_bonds_angstrom": {"Hf2–O131": 2.12, "O99–La268": 3.15, "O120–La268": 2.52, "O126–La268": 2.29, "O131–La268": 2.49, "O137–La268": 2.79, "O143–O234": 1.45, "O203–La268": 2.17, "O209–La268": 2.4}, "broken_bonds_angstrom": {"Hf3–O234": 3.29}, "largest_move_of_a_host_atom_angstrom": {"within 5 Å": 1.15, "beyond": 0.35}, "included_correction_for_periodic_images_eV": 0.08, "near_atoms_angstrom": {"La268": [0.01, 0.01, -0.04], "O203": [-0.42, -0.3, -2.15], "O126": [-0.4, -2.01, 0.96], "O209": [-1.02, 2.02, -0.84], "O120": [-0.72, 1.63, 1.74], "O131": [2.43, -0.53, -0.2], "O137": [-2.7, -0.03, -0.72], "O101": [-2.29, -0.55, 2.0], "O99": [1.87, 0.59, 2.43], "Si180": [-2.46, 1.44, -1.35], "O125": [1.79, 2.5, 0.84], "Hf7": [3.13, 1.0, 0.83], "O143": [1.93, -2.84, -0.83], "Si188": [-0.8, -1.36, -3.23], "Hf9": [-1.55, 3.29, 0.69], "Hf8": [0.6, -3.68, 0.71], "Hf14": [-1.34, -2.18, 2.87], "O207": [2.0, 3.33, -1.77], "O107": [0.1, 4.08, 1.8], "Hf3": [1.69, 4.29, -0.04], "O234": [1.58, -4.19, -1.23], "O243": [-0.33, 4.59, -0.75], "Si164": [0.89, -4.03, -2.78], "O113": [1.48, -5.42, 1.44], "O204": [3.53, 4.93, -0.16]}}, "change of HSE06's formation energy in a cell of twice the area, eV": 0.07, "higher_forms_without_the_electronic_search": {"r²SCAN": [{"eV_higher": 1.38, "net_spin_moment_mu_B": 0, "new_bonds_angstrom": {"Hf2–O131": 2.18, "Hf7–O82": 2.22, "O99–La268": 2.81, "O119–O131": 1.49, "O120–La268": 2.56, "O126–La268": 2.27, "O137–La268": 3.06, "O143–La268": 3.02, "O203–La268": 2.16, "O209–La268": 2.39}, "broken_bonds_angstrom": {"Hf23–O82": 2.86}}]}}, {"charge": "0", "formation_energy_eV": {"HSE06": 2.71, "HISS": 2.84, "r²SCAN": 2.56}, "in_HSE06": {"net_spin_moment_mu_B": 1, "atoms": [{"atom": "La268", "bonds_angstrom": {"O203": 2.166, "O126": 2.273, "O209": 2.388, "O131": 2.479, "O120": 2.511, "O137": 2.85, "O101": 3.037, "O99": 3.087}, "iao_charge": 1.15}, {"atom": "O143", "bonds_angstrom": {"Hf2": 2.06, "Hf8": 2.177}, "bond_angles_degrees": [110.4], "iao_charge": -0.46, "iao_charge_in_the_clean_stack": -0.7}], "new_bonds_angstrom": {"Hf2–O131": 2.17, "O99–La268": 3.09, "O101–La268": 3.04, "O120–La268": 2.51, "O126–La268": 2.27, "O131–La268": 2.48, "O137–La268": 2.85, "O203–La268": 2.17, "O209–La268": 2.39}, "largest_move_of_a_host_atom_angstrom": {"within 5 Å": 1.1, "beyond": 0.19}, "hirshfeld_spins": {"O143": 0.74, "O234": 0.11}, "hyperfine_couplings_MHz": [{"atom": "O143", "isotope": "O-17", "isotropic": -44.9, "principal_values": [-292.1, 78.2, 79.0]}, {"atom": "O131", "isotope": "O-17", "isotropic": -50.3, "principal_values": [-85.3, -32.9, -32.6]}, {"atom": "O234", "isotope": "O-17", "isotropic": -37.6, "principal_values": [-79.5, -17.0, -16.4]}, {"atom": "Hf7", "isotope": "Hf-177", "isotropic": 29.3, "principal_values": [26.4, 26.5, 35.1]}], "localised_orbitals": [{"eV": 2.71, "spin": "down", "filling": 0.0, "share_on_the_near_atoms": 0.8, "largest_shares": {"O143": 0.66, "O234": 0.11}}], "included_correction_for_periodic_images_eV": 0.0, "near_atoms_angstrom": {"La268": [0.0, 0.0, 0.0], "O203": [-0.44, -0.41, -2.08], "O126": [-0.38, -2.06, 0.89], "O209": [-1.03, 1.98, -0.85], "O131": [2.43, -0.44, -0.21], "O120": [-0.72, 1.68, 1.72], "O137": [-2.75, -0.04, -0.73], "O101": [-2.25, -0.54, 1.96], "O99": [1.83, 0.65, 2.4], "Si180": [-2.48, 1.43, -1.36], "O125": [1.81, 2.67, 0.81], "Hf7": [3.09, 1.1, 0.81], "O143": [2.07, -2.74, -0.76], "Si188": [-0.73, -1.56, -3.1], "Hf9": [-1.55, 3.32, 0.65], "Hf14": [-1.31, -2.2, 2.8], "Hf8": [0.65, -3.73, 0.56], "Hf2": [3.72, -2.11, 0.3]}}, "change of HSE06's formation energy in a cell of twice the area, eV": -0.02, "higher_forms_without_the_electronic_search": {"r²SCAN": [{"eV_higher": 0.29, "net_spin_moment_mu_B": 1, "new_bonds_angstrom": {"Hf2–O131": 2.25, "O99–La268": 2.89, "O101–La268": 3.02, "O120–La268": 2.46, "O126–La268": 2.24, "O131–La268": 2.38, "O203–La268": 2.35, "O209–La268": 2.41}}]}}, {"charge": "−1", "formation_energy_eV": {"HSE06": 4.17, "HISS": 4.88, "r²SCAN": 3.36}, "in_HSE06": {"net_spin_moment_mu_B": 0, "atoms": [{"atom": "La268", "bonds_angstrom": {"O203": 2.172, "O126": 2.272, "O209": 2.388, "O131": 2.418, "O120": 2.57, "O137": 2.956, "O99": 3.085}, "iao_charge": 1.16}], "new_bonds_angstrom": {"Hf2–O131": 2.2, "O99–La268": 3.08, "O120–La268": 2.57, "O126–La268": 2.27, "O131–La268": 2.42, "O137–La268": 2.96, "O203–La268": 2.17, "O209–La268": 2.39}, "largest_move_of_a_host_atom_angstrom": {"within 5 Å": 1.05, "beyond": 0.17}, "included_correction_for_periodic_images_eV": 0.05, "near_atoms_angstrom": {"La268": [0.08, -0.04, -0.04], "O203": [-0.47, -0.46, -2.09], "O126": [-0.4, -2.06, 0.87], "O209": [-1.01, 1.92, -0.85], "O120": [-0.72, 1.67, 1.72], "O131": [2.48, -0.26, -0.26], "O137": [-2.78, -0.07, -0.76], "O101": [-2.27, -0.54, 1.97], "O99": [1.82, 0.69, 2.41], "Si180": [-2.46, 1.39, -1.36], "O125": [1.8, 2.73, 0.82], "Hf7": [3.1, 1.19, 0.84], "O143": [2.05, -2.8, -0.65], "Si188": [-0.73, -1.63, -3.1], "Hf9": [-1.55, 3.3, 0.63], "Hf14": [-1.29, -2.2, 2.76], "Hf8": [0.7, -3.72, 0.48]}}, "change of HSE06's formation energy in a cell of twice the area, eV": -0.03, "higher_forms_without_the_electronic_search": {"r²SCAN": [{"eV_higher": 0.22, "net_spin_moment_mu_B": 0, "new_bonds_angstrom": {"Hf2–O131": 2.22, "O99–La268": 2.73, "O101–La268": 3.03, "O120–La268": 2.43, "O126–La268": 2.22, "O131–La268": 2.35, "Si180–O203": 1.7, "O203–La268": 2.55, "O209–La268": 2.43}, "broken_bonds_angstrom": {"Si180–O217": 2.7}}]}}], "to_add_to_HSE06's_formation_energies_eV": {"with Hf from monoclinic HfO₂ that is in equilibrium with the element O": -10.91}, "charges_tried_and_not_held": {"r²SCAN": {"+4": "a hole lay in the stack's own filled states, wholly or in part", "+3": "the charge or a change of bonds went elsewhere in the stack", "+2": "a hole lay in the stack's own filled states, wholly or in part"}}, "agreement_of_the_functionals": {"formation_energies_of_one_sign": "3 of 3"}, "run_times": ["r²SCAN relaxation in our DFT code (267 atoms): 128 s on 16 vCPUs (AMD EPYC).", "search of the defect's forms with the learned potential PET-MAD, 2 runs (267 atoms): 237 to 271 s each on 16 vCPUs (AMD EPYC).", "r²SCAN single point with a search for lower states in our DFT code (267 atoms): 174 s on 32 vCPUs (AMD EPYC).", "r²SCAN rough single points on the proposed forms in our DFT code, 3 runs (267 atoms): 153 to 360 s each on 16 vCPUs (AMD EPYC 9755, Intel Xeon 6975P-C).", "r²SCAN relaxation in our DFT code, 23 runs (267 atoms): 14 to 68 s each on one H100.", "relaxations with a learned potential, and not DFT, 6 runs (267 atoms): 8 to 21 s each on one shared H100.", "r²SCAN single point with a search for lower states in our DFT code, 3 runs (267 atoms): 19 to 24 s each on one H100.", "HSE06 relaxation in our DFT code (267 atoms): 445 s on 32 vCPUs (AMD EPYC).", "HSE06 single point with a search for lower states in our DFT code (267 atoms): 61 s on one H200.", "HSE06 relaxation in our DFT code, 7 runs (267 to 534 atoms): 20 to 146 s each on one H100.", "HSE06 single point with a search for lower states in our DFT code, 6 runs (267 atoms): 65 to 152 s each on one H100.", "HISS single point with a search for lower states in our DFT code, 3 runs (267 atoms): 82 to 102 s each on one H100.", "HISS single point with a search for lower states in our DFT code (267 atoms): 89 s on one H200.", "TASK single point with a search for lower states in our DFT code, 3 runs (267 atoms): 19 to 21 s each on one H100.", "TASK single point with a search for lower states in our DFT code (267 atoms): 20 s on one H200."]}